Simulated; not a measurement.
{"material": "amorphous SiO₂/largely crystalline HfO₂ with an oxide layer of 75% Na and 25% Li", "family": "dipole layers between amorphous silica and largely crystalline hafnia", "design": {"dopant": "Li", "codopant": "Na", "share": 75}, "added_cations_1e14_per_cm2": {"Li": 1.81, "Na": 5.44}, "method": "Learned potentials made this structure. NEP89 quenched the two films, and PET-MAD relaxed them, and then, with every mass set to 25 u, melted the middle of the stack at 5000 K, held it at 3200 K for 4.5 ps, cooled it to 1400 K in 9 ps and then to 100 K, and relaxed it. r²SCAN at 500 eV (PAW, Γ point, dipole correction) then relaxed it for up to 12 steps, towards 0.12 eV/Å. Atoms tagged 0 stayed where the potentials put them, and those tagged 2 moved as one body. The undoped stacks' and crystalline oxides' values were calculated beforehand in the DFT code, with the same PAW files. A threshold shift is the vacuum step of a blank, which is the same stack with a layer of HfO₂, less this stack's.", "check_against_measurements": "This method missed its check: for six elements, differences between mean shifts were 0.32 V off, where 0.25 was allowed and predicting no change gives 0.44. That supports a large change's direction, and not its size. The other quantities are unchecked. No measured shift was compared for Li. No measured shift was compared for Na.", "limits": "There is no silicon channel, gate metal or fixed charge, and the layer was put at the interface by hand. The potentials have no explicit long-range electrostatics. PET-MAD's energies favour large dipoles more than r²SCAN's do, so it probably exaggerates differences between layers. The slab's free faces can set its gap. The melt's height is fixed by an assumed volume for each oxide, which the added thickness mostly repeats.", "note": "This is one small glass. Its step scatters from glass to glass by 0.6 to 1.2 V, depending on the layer, so only the mean of many is a prediction. A state's shares are as the DFT code divides it among the atoms, and another division would give other shares.", "zero_of_the_shifts": "The blank only adds HfO₂ to HfO₂, which should shift nothing, yet its vacuum step lies 0.26 ± 0.05 V from that of the stack with no layer, for an unknown cause. So the zero of these shifts is unsure by about that much, and those from the blank were mostly more negative than the measured ones.", "threshold_shift_of_all_cells_V": {"mean": -1.454, "standard_error": 0.088, "cells": 125, "mean_from_the_stack_with_no_layer": -1.189}, "r2SCAN": {"vacuum_step_hafnia_less_silica_eV": 0.043, "slab_gap_eV": 4.169, "highest_filled_state_shares": {"O": 0.95, "Si": 0.0, "Hf": 0.05, "Li": 0.0, "Na": 0.0}, "lowest_empty_state_shares": {"O": 0.63, "Si": 0.21, "Hf": 0.03, "Li": 0.03, "Na": 0.1}, "threshold_shift_V": -1.884, "largest_force_left_eV_per_angstrom": 0.075, "dopants": {"Li": {"effective_coordination_number": 2.44, "oxygen_bond_angstrom": 1.844, "share_of_its_oxygens_on_Si": 1.0, "share_of_its_oxygens_on_Hf": 0.4}, "Na": {"effective_coordination_number": 4.24, "oxygen_bond_angstrom": 2.406, "share_of_its_oxygens_on_Si": 0.75, "share_of_its_oxygens_on_Hf": 0.45}}, "Si_O_Si_bridges": 42, "oxygens_on_one_Si": 12, "O_O_bonds": 0}, "structure_from_the_learned_potentials": {"cell_angstrom": [10.5, 10.5, 28.0], "elements": "O Si O Si O O Si Si O Si O Si O O O O Si O O O O Si Si O O O Si O O O O O Si O O O O Si O O O O Si O O Si Si Si O O O Si O O Si O O O O O O Si Si O O O O O Si Si Si Si O Hf O O Hf O O O Hf Hf O O O Hf O Hf O Hf O O Hf O O O O Hf O O O O O Hf Hf O O Hf Hf O O Hf Hf O Hf O O Hf O O O O O O O O Hf O Hf O Hf O O O O O O Hf O O O Hf Hf Hf Li Li Na O Na O Na O Na Na O Na", "tags": "001110000111110001010111100110010101011101101011111100110110000000000011112222222112121111212222121111112121222222222121111222211122121211112111111111111111", "positions_angstrom": [[10.264, 2.8, 5.473], [2.263, 7.018, 7.018], [4.062, 0.922, 9.965], [5.415, 2.818, 15.177], [3.76, 6.821, 10.946], [3.798, 2.827, 8.262], [10.419, 5.594, 7.513], [8.931, 3.667, 5.982], [3.517, 6.931, 6.014], [4.198, 7.529, 14.373], [5.247, 3.203, 10.514], [3.98, 2.547, 9.861], [7.492, 8.808, 15.225], [4.869, 9.086, 10.44], [2.628, 7.058, 8.598], [5.298, 7.05, 7.838], [6.586, 6.3, 8.431], [9.009, 1.397, 12.405], [7.691, 7.498, 8.496], [8.74, 6.637, 10.72], [1.378, 5.684, 6.834], [10.05, 1.862, 11.311], [4.831, 7.929, 11.508], [9.177, 2.376, 9.938], [0.427, 0.509, 10.831], [4.754, 1.205, 6.321], [3.985, 2.627, 6.658], [6.689, 0.57, 10.616], [9.469, 8.115, 17.155], [5.816, 10.239, 8.292], [1.142, 0.468, 6.103], [6.329, 7.34, 11.72], [9.658, 3.0, 8.543], [4.249, 8.354, 12.952], [2.437, 2.69, 6.11], [2.609, 4.329, 12.836], [10.167, 6.987, 8.29], [7.276, 6.074, 11.248], [2.611, 3.161, 10.478], [9.356, 0.134, 17.099], [7.506, 3.908, 5.196], [1.48, 8.35, 10.584], [5.414, 0.002, 9.881], [3.308, 9.922, 7.413], [4.091, 3.988, 15.099], [5.055, 7.336, 6.251], [0.564, 9.607, 10.0], [9.053, 7.522, 9.378], [6.493, 5.609, 9.872], [7.871, 6.027, 15.406], [9.518, 8.994, 9.921], [1.76, 4.1, 11.449], [1.452, 8.335, 6.51], [1.031, 9.946, 8.51], [2.304, 6.961, 10.198], [0.414, 3.209, 11.713], [5.306, 8.948, 6.028], [1.542, 5.597, 10.749], [7.249, 4.926, 12.315], [5.923, 6.235, 5.386], [10.247, 4.506, 8.695], [1.723, 9.815, 7.088], [6.281, 4.722, 5.957], [6.855, 5.044, 7.446], [4.933, 3.802, 6.029], [8.547, 2.899, 7.365], [9.44, 5.187, 6.292], [0.447, 2.175, 7.958], [0.943, 2.064, 6.389], [4.836, 10.209, 6.986], [2.708, 4.728, 14.458], [6.911, 7.313, 15.444], [2.483, 5.342, 17.246], [0.583, 9.291, 17.648], [0.633, 6.427, 22.741], [0.627, 8.869, 22.803], [9.382, 2.481, 22.38], [2.378, 6.476, 20.782], [4.128, 6.426, 22.739], [2.379, 1.228, 20.798], [2.378, 7.722, 22.371], [4.036, 4.003, 17.56], [5.4, 1.804, 13.984], [9.379, 9.201, 20.989], [4.125, 8.716, 15.431], [5.881, 2.481, 22.38], [4.067, 0.072, 19.091], [5.796, 1.335, 18.577], [9.598, 5.389, 17.133], [2.38, 6.717, 18.691], [5.876, 6.48, 20.782], [2.268, 0.075, 17.196], [0.632, 5.063, 21.264], [2.379, 3.946, 20.983], [7.63, 8.869, 22.804], [0.63, 3.625, 22.799], [7.617, 0.152, 19.081], [9.379, 7.724, 22.373], [0.526, 2.609, 18.827], [4.138, 5.343, 19.18], [0.613, 7.875, 19.103], [5.846, 4.99, 17.304], [7.445, 2.612, 18.308], [9.418, 6.716, 18.694], [4.129, 10.315, 21.28], [0.582, 0.113, 19.162], [9.382, 6.476, 20.785], [0.73, 4.064, 17.34], [7.631, 10.317, 21.283], [5.881, 3.951, 20.985], [7.631, 1.183, 22.757], [2.38, 2.478, 22.381], [0.629, 10.315, 21.281], [9.383, 3.947, 20.981], [7.633, 5.063, 21.262], [0.633, 1.182, 22.757], [4.128, 8.867, 22.801], [9.271, 1.567, 18.531], [4.131, 1.181, 22.756], [5.139, 2.33, 16.721], [4.157, 2.6, 19.017], [0.685, 5.314, 19.097], [2.374, 2.817, 17.169], [5.881, 9.205, 20.993], [7.633, 3.626, 22.795], [5.88, 1.232, 20.798], [5.879, 7.723, 22.371], [6.292, 7.589, 16.94], [7.694, 9.246, 17.436], [6.904, 3.525, 15.271], [4.129, 5.062, 21.264], [2.378, 9.201, 20.99], [7.735, 5.317, 19.005], [9.38, 1.228, 20.799], [4.232, 7.803, 18.654], [7.628, 6.428, 22.735], [9.474, 2.915, 16.808], [2.328, 1.477, 18.689], [2.165, 8.091, 17.171], [5.837, 10.27, 17.198], [4.129, 3.624, 22.797], [7.825, 4.278, 17.029], [3.899, 9.304, 17.356], [5.943, 6.536, 18.674], [6.941, 5.052, 14.118], [8.201, 10.441, 11.326], [5.664, 10.196, 14.554], [5.665, 6.805, 14.476], [6.862, 2.655, 9.149], [3.087, 6.345, 14.383], [4.77, 4.796, 11.881], [7.649, 7.881, 18.961], [8.995, 1.623, 14.871], [10.018, 5.87, 14.827], [1.286, 4.433, 15.14], [6.688, 2.347, 12.158]]}, "structure_after_r2SCAN": {"cell_angstrom": [10.5, 10.5, 28.0], "elements": "O Si O Si O O Si Si O Si O Si O O O O Si O O O O Si Si O O O Si O O O O O Si O O O O Si O O O O Si O O Si Si Si O O O Si O O Si O O O O O O Si Si O O O O O Si Si Si Si O Hf O O Hf O O O Hf Hf O O O Hf O Hf O Hf O O Hf O O O O Hf O O O O O Hf Hf O O Hf Hf O O Hf Hf O Hf O O Hf O O O O O O O O Hf O Hf O Hf O O O O O O Hf O O O Hf Hf Hf Li Li Na O Na O Na O Na Na O Na", "tags": "001110000111110001010111100110010101011101101011111100110110000000000011112222222112121111212222121111112121222222222121111222211122121211112111111111111111", "positions_angstrom": [[10.264, 2.8, 5.473], [2.263, 7.018, 7.018], [4.105, 0.917, 9.998], [5.335, 3.283, 15.041], [3.736, 6.734, 10.986], [3.798, 2.827, 8.262], [10.419, 5.594, 7.513], [8.931, 3.667, 5.982], [3.517, 6.931, 6.014], [4.079, 7.893, 14.241], [5.644, 3.026, 10.232], [4.212, 2.544, 9.815], [7.38, 9.21, 15.022], [4.711, 8.936, 10.209], [2.628, 7.058, 8.598], [5.298, 7.05, 7.838], [6.586, 6.3, 8.431], [9.106, 1.454, 12.401], [7.691, 7.498, 8.496], [8.695, 6.631, 10.713], [1.378, 5.684, 6.834], [10.145, 1.811, 11.258], [4.776, 7.917, 11.43], [9.21, 2.293, 9.912], [0.483, 0.433, 10.85], [4.754, 1.205, 6.321], [3.985, 2.627, 6.658], [6.65, 0.263, 10.74], [9.435, 8.51, 16.941], [5.816, 10.239, 8.292], [1.142, 0.468, 6.103], [6.303, 7.43, 11.693], [9.658, 3.0, 8.543], [4.159, 8.589, 12.759], [2.437, 2.69, 6.11], [2.514, 4.534, 12.856], [10.167, 6.987, 8.29], [7.199, 6.122, 11.227], [3.062, 3.336, 10.668], [9.304, 0.546, 16.928], [7.506, 3.908, 5.196], [1.491, 8.304, 10.587], [5.363, -0.125, 9.907], [3.308, 9.922, 7.413], [4.003, 4.436, 15.04], [5.055, 7.336, 6.251], [0.585, 9.55, 9.994], [9.046, 7.507, 9.381], [6.405, 5.668, 9.874], [7.807, 6.478, 15.293], [9.541, 8.965, 9.909], [1.883, 4.137, 11.412], [1.452, 8.335, 6.51], [1.031, 9.946, 8.51], [2.318, 6.921, 10.188], [0.618, 3.105, 11.512], [5.306, 8.948, 6.028], [1.528, 5.545, 10.618], [7.166, 4.97, 12.288], [5.923, 6.235, 5.386], [10.247, 4.506, 8.695], [1.723, 9.815, 7.088], [6.281, 4.722, 5.957], [6.855, 5.044, 7.446], [4.933, 3.802, 6.029], [8.547, 2.899, 7.365], [9.44, 5.187, 6.292], [0.447, 2.175, 7.958], [0.943, 2.064, 6.389], [4.836, 10.209, 6.986], [2.584, 5.124, 14.405], [6.79, 7.719, 15.296], [2.428, 5.76, 17.105], [0.529, 9.711, 17.498], [0.57, 6.859, 22.584], [0.565, 9.301, 22.645], [9.319, 2.913, 22.222], [2.315, 6.908, 20.625], [4.065, 6.858, 22.582], [2.316, 1.661, 20.641], [2.316, 8.154, 22.214], [3.972, 4.423, 17.422], [5.289, 2.393, 13.738], [9.316, 9.633, 20.832], [4.002, 9.149, 15.224], [5.818, 2.913, 22.223], [4.01, 0.484, 18.917], [5.732, 1.747, 18.415], [9.522, 5.796, 17.031], [2.316, 7.137, 18.54], [5.813, 6.912, 20.624], [2.212, 0.484, 17.038], [0.569, 5.496, 21.107], [2.316, 4.379, 20.825], [7.567, 9.301, 22.647], [0.567, 4.058, 22.641], [7.558, 0.562, 18.906], [9.316, 8.157, 22.215], [0.472, 3.022, 18.692], [4.07, 5.776, 19.026], [0.542, 8.313, 18.947], [5.784, 5.405, 17.177], [7.378, 3.027, 18.182], [9.352, 7.147, 18.552], [4.067, 10.748, 21.123], [0.511, 0.541, 19.0], [9.319, 6.909, 20.628], [0.659, 4.474, 17.21], [7.568, 10.749, 21.125], [5.818, 4.384, 20.828], [7.568, 1.616, 22.6], [2.317, 2.911, 22.223], [0.567, 10.748, 21.124], [9.32, 4.379, 20.823], [7.57, 5.495, 21.104], [0.57, 1.614, 22.6], [4.065, 9.299, 22.643], [9.218, 1.975, 18.391], [4.068, 1.613, 22.598], [5.056, 2.71, 16.549], [4.107, 3.016, 18.866], [0.631, 5.75, 18.949], [2.313, 3.232, 17.028], [5.818, 9.637, 20.835], [7.57, 4.058, 22.638], [5.817, 1.665, 20.641], [5.816, 8.155, 22.214], [6.184, 8.034, 16.79], [7.632, 9.668, 17.253], [6.837, 3.933, 15.187], [4.066, 5.495, 21.106], [2.316, 9.634, 20.832], [7.662, 5.752, 18.863], [9.318, 1.66, 20.642], [4.161, 8.228, 18.5], [7.565, 6.861, 22.578], [9.413, 3.314, 16.696], [2.275, 1.89, 18.533], [2.096, 8.496, 17.004], [5.778, 10.688, 17.013], [4.066, 4.056, 22.639], [7.763, 4.682, 16.92], [3.847, 9.707, 17.189], [5.868, 6.956, 18.522], [7.06, 5.368, 14.042], [8.137, 10.387, 11.67], [5.524, 10.706, 14.404], [5.526, 7.154, 14.403], [7.067, 1.83, 8.966], [2.93, 6.738, 14.267], [4.854, 4.303, 12.027], [7.599, 8.316, 18.768], [9.254, 1.956, 14.828], [10.038, 6.919, 15.154], [1.153, 4.866, 15.081], [6.971, 2.54, 12.044]]}, "run_times": ["melt and quench of 2 cells with the learned potential PET-MAD, 64 runs (156 atoms): 2,071 to 7,393 s each on 4 vCPUs (AMD EPYC, Intel Xeon).", "r²SCAN relaxation, 126 runs (156 atoms): 105 to 1,042 s each on 16 vCPUs (AMD EPYC, Intel Xeon).", "HSE06 single point, 4 runs (156 atoms): 309 to 415 s each on 16 vCPUs (AMD EPYC)."]}